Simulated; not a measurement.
{"formula": "SrGeTeO6", "space_group": "P-31c", "property": "orbital make-up of the electronic states", "method": {"name": "r²SCAN, with Löwdin's projections of the states", "program": "our DFT code", "known_error": "In our tests on 61 crystals, our DFT code and VASP agreed within 0.05 eV on a centre and 1 point on a share nine times in ten, but another choice of orbitals often changes a share by 10 to 60% of itself, and typically moves a centre by 0.1 eV, or by 0.3 for an early metal's d and 0.7 for a metal's p."}, "notes": ["Our DFT code projects the states on free atoms' orbitals, made orthogonal by Löwdin's method, and our own script averages over energy, so counts and shares are approximate.", "A shell's centre is the mean energy of the middle 80% of its filled states, over all its element's atoms, and its marks are the means around their 10% and 90% points. Its count includes its share of the bonds, so a formally empty shell has one too.", "What a shell has below the lowest energy that is counted, as in the 2s bands of N, O and F, is left out, so its count can be short.", "Energies are from the valence-band top, and states are counted down to −12 eV, or −17 for Ge 4s and Te 5s. A shell may have gaps between its marks, so its centre is a mean and needn't be a level. Weight in a distant band can pull a mark far out, and the centre too.", "The shares of the highest filled and the lowest empty state are means over any states that are degenerate with them. Those within 0.3 eV can differ, since a flatter band nearby can outweigh that state.", "The rest of the states lies in shells that aren't named, such as most elements' outer s, or in no orbital, as between the atoms. At the lowest empty state it is so large that the named shells are a poor description. Most metals' empty p shells aren't projected on, so their neighbours' counts and shares take in part of that weight.", "The empty d shell of Sr is projected on for the shares, and not for the counts.", "The d shell of Sr is wide enough to take in part of the neighbours' states, so its weight in the filled states can be too high.", "These states are calculated without spin–orbit coupling, which would split Te 5p.", "The remaining notes are on the crystal's structure and ground state.", "The gap in r²SCAN is typically 20 to 30% too narrow, by our tests."], "values": {"filled_shells": {"Ge 4s": {"electrons_per_atom": 0.6, "centre_eV": -6.92, "lower_mark_eV": -9.5, "upper_mark_eV": -5.9}, "Ge 4p": {"electrons_per_atom": 0.9, "centre_eV": -3.88, "lower_mark_eV": -5.4, "upper_mark_eV": -2.2}, "Te 5s": {"electrons_per_atom": 0.7, "centre_eV": -8.97, "lower_mark_eV": -9.7, "upper_mark_eV": -7.3}, "Te 5p": {"electrons_per_atom": 1.3, "centre_eV": -4.66, "lower_mark_eV": -5.5, "upper_mark_eV": -2.9}, "O 2p": {"electrons_per_atom": 5.0, "centre_eV": -1.84, "lower_mark_eV": -5.3, "upper_mark_eV": -0.2}}, "shares_within_0.3_eV_of_the_valence_band_top_percent": {"O 2p": 97, "Sr 4d": 1, "the rest": 2}, "shares_within_0.3_eV_of_the_conduction_band_bottom_percent": {"O 2p": 32, "Te 5s": 22, "Ge 4s": 7, "the rest": 39}, "shares_of_the_highest_filled_state_percent": {"O 2p": 98, "Sr 4d": 1, "the rest": 2}, "shares_of_the_lowest_empty_state_percent": {"O 2p": 28, "Te 5s": 21, "Ge 4s": 7, "the rest": 44}}, "structure": {"cell": {"a": 5.079, "c": 10.883}, "sites": [["Sr", "2b", 0, 0, 0], ["Ge", "2c", "1/3", "2/3", 0.25], ["Te", "2d", "2/3", "1/3", 0.25], ["O", "12i", 0.0041, 0.3823, 0.1511]], "relaxed_in": "r²SCAN", "starting_structure": "a calculated one from the Alexandria database"}, "ground_state": {"method": "r²SCAN", "program": "our DFT code", "energy_above_hull_meV_per_atom": 0, "magnetic_order": "none"}, "run_times": {"this_property": ["Our DFT code, r²SCAN single point with density of states, 2 runs (18 atoms, 108 k-points, 845-point k-mesh for the density of states): 17 to 19 s each on 16 vCPUs (AMD EPYC).", "Of these, the runs added for the analysis of the shells (methods run: r²SCAN) used 5.1 vCPU-minutes.", "Of these, the runs added for the analysis of the band edges (methods run: r²SCAN) used 4.5 vCPU-minutes.", "A calculation may also rest on runs that weren't added for it."]}}